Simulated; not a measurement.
{"formula": "ScHfGaGe3", "space_group": "Amm2", "property": "optical response and colour of a metal", "method": {"name": "r²SCAN", "program": "dft", "known_error": "In our tests on 21 metals, its reflectance near 633 nm missed the measured one by 4 percentage points in the median, but by 19 to 28 in copper, TiN and AuAl₂, and in an earlier test by 38 in VN."}, "notes": ["The spectrum is that of independent particles, without local fields or spin–orbit coupling. The free electrons' damping isn't calculated, but taken as 0.1 eV. The transitions between bands are smeared by 0.1 eV, and their lifetimes, which would smooth peaks and dips, are left out.", "A reflectance is a flat surface's at normal incidence, and the colour is that of its mirror reflection in daylight. They and ε are means over polarisations. The film is free-standing and has that mean ε, and the sunlight is AM1.5G. The sphere is far smaller than the wavelength, and a value for a range is a mean over photon energy.", "The lowest plasmon is taken as the first energy at which ε₁ rises through zero with an ε₂ under 2, or under 5 if that zero is sharp. The strongest peak of energy loss can lie far higher. Over 8 eV ε₁ often grazes zero, so the plasmon can be many eV wide, and another zero could have counted. Its energy hasn't been tested against measurement."], "values": {"unscreened_plasma_energy_of_free_electrons_eV": 5.12, "least_unscreened_plasma_energy_over_polarisations_eV": 4.1, "polarisation_of_plasmon_and_onset": "along a", "lowest_plasmon_eV": 17.15, "interband_onset_eV": null, "reflectance_percent": {"450 nm": 54, "550 nm": 52, "633 nm": 55, "650 nm": 55}, "permittivity_at_633_nm": {"ε1": 2.8, "ε2": 24}, "interband_ε2": {"0.5 eV": 52, "0.75 eV": 48, "1 eV": 35, "1.25 eV": 25, "1.5 eV": 22, "2 eV": 23, "3 eV": 19, "5 eV": 12}, "colour_CIELAB": {"L*": 78, "a*": 2, "b*": -1, "C*": 2}, "sunlight_absorbed_by_an_opaque_piece_percent": 40, "daylight_through_a_10_nm_film_percent": 20, "width_of_hyperbolic_range_eV": 0.0, "absorption_of_a_small_sphere_in_water_um2_per_um3": {"400 to 700 nm": 12, "700 to 1350 nm": 5.3}, "mean_interband_ε2_from_800_to_2500_nm": 36}, "structure": {"cell": {"a": 3.775, "b": 3.836, "c": 14.852}, "sites": [["Sc", "2a", 0, 0, 0], ["Hf", "2b", 0.5, 0, 0.2001], ["Ga", "2a", 0, 0, 0.3497], ["Ge", "2a", 0, 0, 0.6617], ["Ge", "2b", 0.5, 0, 0.5396], ["Ge", "2b", 0.5, 0, 0.8488]], "relaxed_in": "r²SCAN", "starting_structure": "a calculated one, made by putting other elements into a structure from the Materials Project or the Crystallography Open Database and relaxing it with the learned potential PET-OMat"}, "ground_state": {"method": "r²SCAN", "program": "dft", "energy_above_hull_meV_per_atom": 25, "magnetic_order": "none"}, "notes_on_the_results": {"notes": ["The free electrons' plasma energy is 5.12 eV (5.8 along a, 5.3 along b and 4.1 along c). The plasmon is given for light polarised along a, where the crystal conducts best. That polarisation's ε₁ first rises through zero at 2.09 eV, but with an ε₂ of 18 that is too damped to count as a plasmon. The lowest zero that is sharp, or has little loss, is the plasmon at 17.15 eV.", "Up to 8 eV, the mean ε₂ of the transitions between bands has a local peak of 54 at 0.6 eV. For light polarised along a, the ε₂ of the transitions between bands is already over 1 at 0.3 eV, the lowest energy that is looked at, so no onset is given. A clear window, in which it stays under 1 just above the plasmon, is looked for only where the plasmon lies under 5 eV.", "At 633 nm, by axis, ε is −0.89 + 20i along a, 0.80 + 26i along b and 8.4 + 26i along c. Depending on the polarisation, it reflects 55% along a, 57% along b and 54% along c, a contrast of 3 points.", "The absorption of a small sphere of it in water has no strong, clear peak between 0.5 and 5 eV, but rises to 43 μm² per μm³ by 5 eV. The sphere's plasmon needs ε₁ near −3.5 and a small ε₂.", "From 1.19 eV to 2.27 eV, ε₁ is negative for one polarisation and positive for another, and that is the widest of several such stretches. But to count as hyperbolic it has to be larger in size than ε₂ in both, and no such range is 0.05 eV wide. Within that stretch it comes nearest at 1.61 eV, where ε is −4.9 + 22i along a, 4.1 + 19i along b and 5.3 + 25i along c."]}, "run_times": {"this_property": ["r²SCAN single point with independent-particle optics (6 atoms, 512 k-points, 256-point k-mesh for the optics, 90 bands, k·p interpolation between the k-points): 60 s on 4 vCPUs (AMD EPYC)."]}}